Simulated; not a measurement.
{"material": "amorphous Hf₆₃Al₂₃Zr₁₄ oxide", "family": "amorphous high-κ oxides", "design": {"base": "Hf", "second": "Al", "second_percent": 23, "third": "Zr", "third_percent": 14, "fourth": null, "fourth_percent": 0, "nitrogen": 0}, "nominal_atomic_percent": {"Al": 7.97, "Hf": 21.84, "O": 65.34, "Zr": 4.85}, "method": "One cell of this glass, which learned potentials quenched from the melt and DFT then relaxed. One cell's values scatter about the glass's. Springs kept the hot anions from pairing. So fast a quench leaves more disorder than a real glass has, and the composition may really crystallise or unmix. VASP then calculated the cells in r²SCAN+rVV10 at one k-point, without spin. A cell counts as relaxed if no force is over 0.15 eV/Å. A learned potential proposes how the ions follow a strain or a field, and directions in which it slides are pinned. That can leave one cell's modulus a fifth too high. The moduli are Voigt's averages, an upper bound. Neighbours are counted within 1.32 times the cation's usual distance to its three nearest anions, and their means are over the cations. The mean bond length averages each kind of bond's median. The formation energy is from the elements' crystals and molecules, whose runs had their own cutoff and k-meshes, with no correction. The electrons' responses are plain r²SCAN's. The spectrum is of independent electrons on a finer mesh, with the empty bands raised by HSE06's shift. Tauc's line is fitted where α is 30,000 to 200,000 per cm, and no gap is given where it ends well below the cells' lowest transitions. The index is at 633 nm, from ε∞ in a finite field, with that spectrum's dispersion.", "check_against_measurements": {"summary": "Against measurements on dense films and bulk glasses of oxides and oxynitrides, this method's mean error, and its root-mean-square error in a change, were: density 1% low and 5% (45 cases); Young's modulus 18% low and 21% (29 cases); index 1% high and 3% (34 cases); dielectric constant κ 3% low and 37% (76 cases); Tauc gap 13% low and 23% (31 cases, and 1 with no value). Over amorphous materials of all sorts, they were 1% high and 2% for 50 bond lengths, and 1% high and 13% for 53 coordination numbers. No formation energy or thermal conductivity was compared.", "properties": {"density": {"bar": "met", "least_change_taken_as_resolved": "12%"}, "Young's modulus": {"bar": "missed, with an error in a change of 21% (23% among films), against a bar of 11% and 64% for predicting no change", "least_change_taken_as_resolved": "26%"}, "refractive index": {"bar": "missed, with an error in a change of 4.1% among films, against a bar of 3.5% and 19% for predicting no change", "least_change_taken_as_resolved": "7%"}, "dielectric constant κ": {"bar": "missed, with an error in a change of 37% (45% among films), against a bar of 15% and 90% for predicting no change", "least_change_taken_as_resolved": "57%"}, "Tauc gap": {"bar": "missed, with an error in a change of 23%, against a bar of 9% and 39% for predicting no change", "least_change_taken_as_resolved": "26%"}, "mean bond length": {"bar": "missed, with an error in a change of 2.7% among films, against a bar of 2% and 22% for predicting no change", "least_change_taken_as_resolved": "4%"}, "mean coordination number": {"bar": "missed, with an error in a change of 13% (15% among films), against a bar of 10% and 69% for predicting no change", "least_change_taken_as_resolved": "17%"}}}, "atoms_in_the_cell": {"Al": 8, "Hf": 22, "O": 66, "Zr": 5}, "density_g_per_cm3": 7.851, "youngs_modulus_gpa": 138.102, "mean_coordination": 6.057, "mean_bond_length_angstrom": 2.073, "formation_energy_ev_per_atom": -3.616, "static_dielectric_constant": 19.325, "refractive_index": 2.047, "tauc_gap_ev": 5.412, "bulk_modulus_gpa": 104.324, "shear_modulus_gpa": 53.973, "electronic_dielectric_constant": 4.073, "hse06_gap_between_levels_at_gamma_ev": 5.285, "failures": [], "structure_from_the_learned_potential": {"cubic_cell_side_angstrom": 10.701, "positions_angstrom": {"Al": [[0.429, 0.689, 6.494], [3.676, 0.505, 3.604], [8.773, 2.802, 6.064], [6.122, 9.785, 2.35], [5.869, 7.472, 8.939], [9.552, 6.486, 10.687], [3.363, 1.368, 6.665], [3.638, 3.334, 10.054]], "Hf": [[7.623, 8.698, 5.655], [5.574, 0.205, 9.805], [3.549, 3.978, 3.406], [1.431, 4.071, 6.632], [1.68, 6.17, 1.848], [3.94, 8.914, 7.005], [5.88, 2.19, 2.112], [8.237, 5.294, 7.914], [8.669, 0.949, 8.562], [1.949, 0.334, 9.457], [9.614, 9.438, 0.533], [6.027, 5.296, 0.735], [4.357, 5.18, 6.712], [6.078, 2.917, 8.256], [8.321, 3.281, 10.61], [2.706, 9.254, 1.276], [7.967, 7.343, 2.51], [6.935, 4.743, 4.779], [3.042, 6.532, 9.286], [10.344, 4.148, 3.096], [4.653, 7.384, 3.64], [6.053, 0.803, 5.64]], "O": [[5.175, 5.858, 4.964], [4.316, 4.169, 8.527], [7.617, 9.13, 1.577], [0.438, 3.78, 8.248], [5.526, 0.397, 3.54], [4.617, 1.895, 9.41], [9.039, 9.113, 6.997], [7.748, 1.389, 2.397], [2.323, 10.389, 2.913], [0.205, 6.154, 3.251], [8.428, 10.153, 9.812], [3.591, 5.877, 2.641], [2.094, 2.256, 10.045], [7.129, 1.776, 9.917], [1.722, 1.957, 6.554], [2.441, 5.594, 7.445], [5.712, 0.353, 1.06], [9.588, 1.413, 6.731], [10.113, 10.213, 2.438], [0.305, 10.644, 4.938], [0.506, 10.48, 8.028], [3.82, 0.349, 5.342], [2.491, 4.781, 10.255], [7.866, 6.286, 0.67], [3.739, 2.073, 2.833], [8.567, 5.294, 3.53], [9.956, 6.373, 7.311], [3.651, 8.158, 5.207], [1.66, 4.106, 2.537], [4.959, 6.59, 10.201], [9.756, 7.67, 1.432], [7.208, 2.533, 5.276], [3.251, 0.047, 7.822], [6.17, 6.272, 2.528], [5.847, 9.487, 6.273], [7.129, 3.684, 1.451], [9.914, 3.414, 1.271], [2.259, 8.177, 8.208], [0.373, 4.639, 5.148], [0.948, 10.004, 0.17], [0.335, 5.618, 0.464], [6.695, 0.857, 7.705], [9.185, 8.163, 4.102], [7.836, 10.636, 4.93], [4.555, 8.835, 2.115], [4.607, 7.004, 7.689], [9.747, 2.595, 4.301], [9.301, 4.898, 9.67], [7.695, 6.682, 5.602], [8.734, 4.549, 5.978], [3.54, 10.342, 10.468], [0.546, 7.888, 5.629], [3.168, 4.059, 5.381], [7.406, 6.967, 8.47], [4.846, 2.28, 6.637], [9.833, 2.017, 9.834], [2.432, 7.445, 0.291], [4.65, 3.644, 0.852], [5.345, 9.129, 8.881], [5.601, 3.645, 3.591], [8.16, 3.059, 7.898], [6.325, 4.617, 6.905], [6.482, 8.466, 3.751], [6.79, 4.413, 9.625], [10.049, 7.901, 9.654], [1.904, 7.981, 2.74]], "Zr": [[0.567, 3.764, 10.192], [9.097, 0.794, 3.625], [10.698, 8.261, 7.742], [9.825, 6.342, 5.196], [0.514, 8.971, 3.875]]}}, "structure_relaxed_by_dft": {"cubic_cell_side_angstrom": 10.615, "positions_angstrom": {"Al": [[0.415, 0.654, 6.388], [3.617, 0.56, 3.504], [8.704, 2.818, 5.912], [6.088, 9.727, 2.259], [5.832, 7.331, 8.858], [9.441, 6.371, 0.135], [3.326, 1.463, 6.627], [3.57, 3.305, 10.034]], "Hf": [[7.553, 8.728, 5.588], [5.511, 0.19, 9.63], [3.571, 3.965, 3.427], [1.297, 4.03, 6.592], [1.763, 6.096, 1.833], [3.941, 8.796, 6.997], [5.806, 2.167, 2.043], [8.229, 5.19, 7.914], [8.589, 0.906, 8.418], [1.931, 0.324, 9.327], [9.547, 9.324, 0.513], [5.941, 5.283, 0.842], [4.274, 4.981, 6.648], [6.031, 2.962, 8.252], [8.243, 3.127, 0.033], [2.732, 9.133, 1.177], [7.903, 7.334, 2.587], [6.839, 4.816, 4.669], [3.031, 6.381, 9.19], [10.292, 4.196, 2.994], [4.518, 7.365, 3.544], [5.976, 0.901, 5.537]], "O": [[4.901, 5.716, 4.859], [4.227, 4.266, 8.62], [7.632, 9.114, 1.581], [0.37, 3.815, 8.259], [5.466, 0.421, 3.432], [4.545, 1.907, 9.311], [8.928, 9.117, 6.991], [7.715, 1.356, 2.214], [2.333, 10.259, 2.817], [0.398, 6.31, 3.375], [8.376, 10.031, 9.685], [3.743, 5.739, 2.392], [2.068, 2.216, 10.004], [7.065, 1.722, 9.826], [1.651, 1.944, 6.624], [2.382, 5.513, 7.368], [5.645, 0.348, 0.972], [9.512, 1.431, 6.607], [10.149, 10.096, 2.369], [0.362, 10.541, 4.83], [0.501, 10.363, 7.916], [3.809, 0.599, 5.224], [2.368, 4.752, 10.328], [7.717, 6.34, 0.714], [3.663, 2.097, 2.709], [8.609, 5.338, 3.45], [9.894, 6.301, 7.255], [3.64, 8.178, 5.155], [1.694, 4.104, 2.599], [4.906, 6.547, 10.162], [9.719, 7.594, 1.51], [7.11, 2.578, 5.223], [3.281, 0.057, 7.704], [6.21, 6.117, 2.745], [5.776, 9.499, 6.175], [7.097, 3.71, 1.542], [9.878, 3.065, 1.34], [2.245, 8.089, 8.174], [0.284, 4.575, 5.061], [0.97, 9.885, 0.11], [0.111, 5.351, 0.906], [6.569, 0.895, 7.618], [9.141, 8.188, 4.104], [7.762, 0.017, 4.809], [4.614, 8.697, 1.909], [4.568, 6.869, 7.612], [9.61, 2.613, 4.181], [9.222, 4.795, 9.747], [7.543, 6.716, 5.383], [8.605, 4.578, 5.909], [3.53, 10.221, 10.295], [0.557, 7.892, 5.659], [3.001, 3.921, 5.352], [7.381, 6.871, 8.388], [4.744, 2.492, 6.636], [9.767, 1.934, 9.707], [2.303, 7.341, 0.252], [4.657, 3.58, 0.832], [5.335, 8.995, 8.752], [5.558, 3.534, 3.586], [8.094, 3.026, 7.816], [6.275, 4.655, 6.877], [6.369, 8.462, 3.679], [6.752, 4.357, 9.647], [9.996, 7.709, 9.644], [2.271, 7.832, 2.808]], "Zr": [[0.505, 3.634, 10.216], [9.073, 0.789, 3.463], [10.61, 8.201, 7.726], [9.761, 6.334, 5.15], [0.631, 8.818, 3.808]]}}, "run_times": ["melt and quench on the learned potential PET-MAD-S 1.6 (with VASP's single points, to correct its pressure), 6 runs (101 atoms): 6,302 to 6,696 s each on 4 vCPUs (AMD EPYC).", "r²SCAN+rVV10 relaxation in VASP, 6 runs (101 atoms): 355 to 884 s each on 16 vCPUs (AMD EPYC, Intel Xeon).", "r²SCAN response to a field in VASP, 4 runs (101 atoms): 807 to 2,130 s each on 16 vCPUs (AMD EPYC, Intel Xeon).", "r²SCAN+rVV10 force constants in VASP, 4 runs (101 atoms): 501 to 893 s each on 16 vCPUs (AMD EPYC, Intel Xeon).", "r²SCAN+rVV10 elastic constants in VASP, 6 runs (101 atoms): 1,163 to 1,566 s each on 16 vCPUs (AMD EPYC).", "HSE06 levels in VASP, 4 runs (101 atoms): 251 to 369 s each on 16 vCPUs (AMD EPYC).", "r²SCAN optical spectrum in VASP, 4 runs (101 atoms): 706 to 952 s each on 16 vCPUs (AMD EPYC)."]}